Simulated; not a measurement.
{"formula": "BaCaMgAsP", "space_group": "Cmc2_1", "property": "dielectric response", "method": {"name": "r²SCAN perturbation theory for the field, and r²SCAN+rVV10 finite displacements for the vibrations, at 0 K", "program": "dft", "known_error": "In our tests against measurements, in r²SCAN, electronic permittivities of main-group and closed-shell compounds were typically 4% too high (65 crystals), and static ones under 20 were 4% off (85, mostly measured at room temperature)."}, "notes": ["In our tests on crystals that have gaps under 1.5 eV and no Pb or Bi, the electronic permittivity was up to 40% off.", "The indices and the reflectance, at normal incidence, hold well below the gap and above the vibrations, and the polarisability is by Clausius and Mossotti's relation. A single permittivity is a mean over directions, and the single index and the reflectance follow from the mean electronic permittivity. The principal indices are listed lowest first, and the birefringence is their spread.", "Tensors have x along a and y in the plane of a and b, and a Born tensor is that of the atom at its site's listed position, with a row for each direction of the field.", "The listed frequencies are harmonic, at Γ and transverse, with each degenerate set given once. Stability away from Γ wasn't calculated.", "The static permittivity is for a cell that keeps its shape, so it leaves out any part from a piezoelectric strain."], "caution": "Some of these results are doubtful; see the notes after them.", "values": {"static_permittivity": 16.1, "electronic_permittivity": 7.78, "ionic_permittivity": 8.36, "refractive_index": 2.79, "principal_refractive_indices": [2.783, 2.783, 2.801], "birefringence": 0.018, "reflectance_below_the_gap": 0.223, "electronic_polarisability_Å3_per_formula_unit": 22.5, "static_permittivity_tensor": [[14.7, 0, 0], [0, 16.5, 0], [0, 0, 17.3]], "electronic_permittivity_tensor": [[7.75, 0, 0], [0, 7.84, 0], [0, 0, 7.75]], "born_charges_e": [{"site": "Ba", "mean": 2.66, "tensor": [[2.43, 0, 0], [0, 3.32, 0.35], [0, 0.32, 2.22]]}, {"site": "Ca", "mean": 2.07, "tensor": [[2.34, 0, 0], [0, 1.66, 0.14], [0, 0.13, 2.21]]}, {"site": "Mg", "mean": 1.65, "tensor": [[1.82, 0, 0], [0, 1.5, 0.12], [0, -0.01, 1.65]]}, {"site": "As", "mean": -3.12, "tensor": [[-3.33, 0, 0], [0, -2.97, -0.32], [0, -0.11, -3.06]]}, {"site": "P", "mean": -3.26, "tensor": [[-3.26, 0, 0], [0, -3.51, 0.08], [0, -0.01, -3.02]]}], "infrared_active_frequencies_cm-1": [67, 82, 85, 88, 116, 123, 127, 158, 161, 170, 175, 181, 186, 200, 208, 219, 223, 231, 266, 289, 308, 327], "permittivity_that_each_adds": [1.04, 0.65, 0.0, 0.12, 0.1, 1.76, 0.08, 0.02, 0.12, 0.51, 0.04, 0.45, 0.09, 1.12, 0.03, 0.27, 0.65, 0.44, 0.08, 0.34, 0.01, 0.42], "other_optical_frequencies_cm-1": [70, 131, 161, 166, 327], "highest_polar_longitudinal_frequency_cm-1": 360}, "structure": {"cell": {"a": 4.394, "b": 17.381, "c": 7.118}, "sites": [["Ba", "4a", 0, 0.2018, 0], ["Ca", "4a", 0, 0.0287, 0.309], ["Mg", "4a", 0, 0.4066, 0.1412], ["As", "4a", 0, 0.4443, 0.5171], ["P", "4a", 0, 0.1613, 0.5511]], "relaxed_in": "r²SCAN+rVV10", "starting_structure": "a calculated one from the Open Quantum Materials Database"}, "ground_state": {"method": "r²SCAN+rVV10", "program": "dft", "energy_above_hull_meV_per_atom": 4, "magnetic_order": "none"}, "notes_on_the_results": {"notes": ["The least direct gap is only 1.21 eV in r²SCAN+rVV10, whose gaps are usually too narrow, so the electronic permittivity and the figures that grow with it may be too large. In our tests r²SCAN's ε∞ was 7% above measurement in GaAs, but 29% in Cu₂O, whose band edge has d states.", "Of the 8.36 that the ions add to the mean permittivity, 1.76 comes from the vibration at 123 cm⁻¹ (kinetic energy 47% Ba and 45% As), 1.12 from that at 200 cm⁻¹ (63% Ca and 21% P) and 1.04 from that at 67 cm⁻¹ (62% Ba and 21% As). The polar vibrations' mean frequency, weighted by what each adds and taken over inverse squares, is 120 cm⁻¹.", "The lowest optical vibration's kinetic energy is 62% Ba and 21% As, and the highest one's 60% Mg and 39% P.", "The remaining notes are on the crystal's structure and ground state.", "At its size, the gap in r²SCAN+rVV10 is typically 20 to 40% too narrow, by our tests, and can be under half the real one."]}, "run_times": {"this_property": ["r²SCAN+rVV10 finite-difference Γ-point phonons with their ground state (10 atoms, 120 k-points): 4.5 min on 16 vCPUs (Intel Xeon).", "r²SCAN DFPT permittivity and Born charges with their ground state (10 atoms, 120 k-points, further k-points of its own for the field's response): 30 s on 16 vCPUs (AMD EPYC).", "Together these used 81 vCPU-minutes."]}}